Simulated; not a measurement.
{"formula": "La3Zn4Ga4", "space_group": "Immm", "property": "Bader charges", "method": {"name": "r²SCAN, with Bader's analysis of the density", "program": "our DFT code", "known_error": "In our tests on over 100 crystals, our DFT code's and VASP's mean charges of an element differed by 0.01 e in the median, and by about 0.3 e at most, in perchlorates, where our DFT code's match a calculation with all the electrons."}, "notes": ["Sites are numbered by element in the order of the structure's list, and are given only where an element's atoms differ by 0.05 e or more.", "A Bader charge is not an oxidation state: in a salt it's usually smaller, and in an alloy it also counts how the atoms share the space.", "Our own script averages the atoms' charges, and gives any maximum of the density on a bond between two like atoms of a non-metal or metalloid to those atoms.", "Electrons between the atoms, as in an electride, count as an atom's unless the density has a maximum there."], "structure": {"cell": {"a": 4.369, "b": 4.36, "c": 25.231}, "sites": [["La", "2a", 0, 0, 0], ["La", "4j", 0.5, 0, 0.3479], ["Zn", "4i", 0, 0, 0.2503], ["Zn", "4j", 0.5, 0, 0.0967], ["Ga", "4i", 0, 0, 0.4499], ["Ga", "4j", 0.5, 0, 0.1952]], "relaxed_in": "r²SCAN", "starting_structure": "a calculated one from the Alexandria database"}, "values": {"mean_charges_e": {"La": 1.47, "Zn": -0.38, "Ga": -0.72}, "charges_of_unlike_sites_e": {"Zn1": -0.25, "Zn2": -0.52, "Ga1": -0.82, "Ga2": -0.62}, "mean_basin_volumes_Å3": {"La": 23.9, "Zn": 19.4, "Ga": 22.8}}, "ground_state": {"method": "r²SCAN", "program": "our DFT code", "energy_above_hull_meV_per_atom": 18, "magnetic_order": "none"}, "run_times": {"this_property": ["Our DFT code, r²SCAN single point with Bader charges (11 atoms, 400 k-points): 48 s on 4 vCPUs (AMD EPYC)."]}}